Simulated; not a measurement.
{"formula": "MgMnSb", "space_group": "P4/nmm", "property": "altermagnetism and spin splitting", "method": {"name": "r²SCAN", "program": "dft", "known_error": "Its classing of a given order agreed with a second analysis for all 137 antiferromagnets in our tests, so it is as sure as the calculated order and structure."}, "notes": ["In the calculated order, spins are opposed in half of the Mn–Mn pairs at 3.05 Å and in half at 4.32 Å. The real crystal's pattern can be another.", "The values leave out spin–orbit coupling.", "The remaining notes are on the crystal's structure and ground state.", "r²SCAN can give a metal moments that are too large, or that the real one lacks, and can choose the wrong order.", "r²SCAN's large moments on Mn made several metals' volumes over 5% too large in our tests."], "caution": "The crystal's structure or ground state is in some doubt; see the notes after the results.", "structure": {"origin_choice": 2, "cell": {"a": 4.315, "c": 6.718}, "sites": [["Mg", "2c", 0.25, 0.25, 0.3085], ["Mn", "2a", 0.75, 0.25, 0], ["Sb", "2c", 0.25, 0.25, 0.7389]], "relaxed_in": "r²SCAN", "starting_structure": "a calculated one from the Alexandria database"}, "values": {"is_altermagnet": false, "largest_spin_moment_within_a_sphere_μB": 3.73}, "ground_state": {"method": "r²SCAN", "program": "dft", "energy_above_hull_meV_per_atom": 34, "magnetic_order": "antiferromagnetic"}, "notes_on_the_results": {"notes": ["It isn't an altermagnet, since a translation takes one spin's atoms to the other's, which makes the two spins' bands the same at every k-point. None of the orders that were searched is one.", "The remaining notes are on the crystal's structure and ground state.", "In its magnetic order, a distortion strains the crystal by up to 2.3% and shifts atoms by up to 0.09 Å, which is averaged out in the structure that is given."]}}